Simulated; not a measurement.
{"formula": "SrO3", "space_group": "Aea2", "property": "point defect", "of": {"defect": "N on O's site", "site": ["O", "4a", 0, 0, 0.4729]}, "method": {"name": "HSE06 supercell at one k-point, with the atoms held where r²SCAN left them after a search in PBEsol, and corrected for its size", "program": "VASP 6.6.1, with our DFT code for the band gap and the permittivities, and pydefect 0.10.1 for the correction", "known_error": "Only two deep acceptors' levels were checked, which were 0.06 and 0.13 eV deeper than measured."}, "notes": ["Only the nearest neighbours are listed, so longer bonds may be left out.", "The remaining notes are on the crystal's structure and ground state.", "The gap in r²SCAN is typically 20 to 30% too narrow, by our tests."], "caution": "Some of these results are doubtful; see the notes after them.", "structure": {"cell": {"a": 5.862, "b": 6.533, "c": 5.952}, "sites": [["Sr", "4a", 0, 0, 0], ["O", "4a", 0, 0, 0.4729], ["O", "8b", 0.1199, 0.1432, 0.6168]], "relaxed_in": "r²SCAN", "starting_structure": "a calculated one, made by putting other elements into a structure from the Materials Project or the Crystallography Open Database and relaxing it with the learned potential PET-OMat"}, "values": {"host_band_gap_eV": 4.48, "stable_charges": [1, 0, -1], "transition_levels": [{"charges": "+1/0", "above_valence_band_eV": 1.29, "below_conduction_band_eV": 3.19}, {"charges": "0/-1", "above_valence_band_eV": 3.25, "below_conduction_band_eV": 1.23}]}, "ground_state": {"method": "r²SCAN", "program": "our DFT code", "energy_above_hull_meV_per_atom": 71, "magnetic_order": "none"}, "notes_on_the_results": {"notes": ["Charges from +1 to −1 were calculated, in a supercell of 64 atoms whose images lie 10.6 Å apart. There, at one mean-value k-point, away from Γ, VASP relaxed ten defect structures with PBEsol, and then, with r²SCAN, the best at each charge that the defect held. A relaxation stops, often at its first step in the second functional, once it is predicted to gain under 4 meV more in the first or 8 meV in the second, and that gain is counted. One that runs out of steps may have up to 50 meV left. The size correction (after Kumagai and Oba) uses a static permittivity of 6.2 to 13.3 by axis. Of two sites it is on the one that is lowest at a charge of −1, by 1.72 eV in PBEsol. Its other charges were started only there, and on another site its levels may differ.", "VASP then ran HSE06 on three of the defect's structures and on the perfect cell, with the atoms held. Those are the states that were stable in r²SCAN or might become so, and the hybrid hasn't tested any other charge. The valence-band top is the perfect cell's highest level, moved by r²SCAN's step from its k-point to the true top, and the gap of 4.5 eV is HSE06's by our DFT code.", "As the Fermi level rises through the gap, the defect's charge goes from +1 to 0, then −1. (+1/0) lies 1.29 eV above the valence-band top and 3.19 eV below the conduction-band bottom. (0/−1) lies 3.25 eV above the valence-band top and 1.23 eV below the conduction-band bottom.", "Counting from the valence-band top, the study from r²SCAN's energies, in the same gap, has (+1/0) at 1.21 eV; (0/−1) at 3.06 eV.", "At a charge of −1, it has 2 O at 1.47 Å, where O had 2 O at 1.45 Å. At a charge of 0, with one unpaired electron and 63% of the atoms' spin on one N, it has 2 O at 1.37 Å, where O had 2 O at 1.45 Å. At a charge of +1, it has 2 O at 1.28 Å, where O had 2 O at 1.45 Å.", "At a charge of +1, HSE06 leaves a force of 1.4 eV/Å, net of any in the perfect cell, on an atom, so that state might gain up to some tenths of an eV by relaxing.", "In the study in r²SCAN, the last electron at a charge of −1 is bound hardly more deeply, if at all, than one that traps itself in the perfect crystal, which gains perhaps 2.15 eV with its self-interaction avoided. So it may belong or pass to the host, and that charge may not be stable. HSE06 often makes so wide a gap too narrow, by a few tenths of an eV or, in the widest, by over 2 eV, so levels may lie further from one edge or both than is given, and one just inside the true gap may be missed."]}, "run_times": {"this_property": ["Our DFT code, r²SCAN single point (8 atoms, 96 k-points): 3 s on 4 vCPUs (AMD EPYC 9R45).", "Our DFT code, HSE06 single point (8 atoms, 108 k-points): 20 s on 16 vCPUs (AMD EPYC).", "Our DFT code, r²SCAN single point with band energies (8 atoms, 245 k-points, bands at 4 k-points): 8 s on 4 vCPUs (Intel Xeon 6975P-C).", "Our DFT code, r²SCAN DFPT Γ-point phonons, permittivity and Born charges with their ground state (8 atoms, 128 k-points, further k-points of its own for the field's response): 54 s on 4 vCPUs (Intel Xeon 6975P-C).", "pydefect, finite-size charge corrections, 11 runs: 2 s each on 4 vCPUs (Intel Xeon), summing to 22 s.", "Its runs, timed or not, include those on the perfect crystal, and the semilocal search for the defect's structures."]}}